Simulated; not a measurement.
{"formula": "VFe2", "space_group": "I4/mmm", "property": "plasma frequency and Fermi velocity", "method": {"name": "r²SCAN", "program": "The DFT code and BoltzTraP2 26.3.1", "known_error": "In our tests on 28 metals, its plasma frequencies missed the measured ones by 13% in the median and were mostly too high, most of all in the magnets Fe and FeSn, at 1.7 and 2.6 times the measured."}, "notes": ["BoltzTraP2 interpolated the bands from 525 irreducible k-points. The sums over the Fermi surface are at 300 K, without spin–orbit coupling. The plasma frequency is Drude's, unscreened. All electrons are taken to have one mean free path λ, which isn't calculated. Correlations that make electrons heavier are left out.", "These are the figures of the magnetic order that is given, and can change much with that order.", "The remaining notes are on the crystal's structure and ground state.", "r²SCAN can give a metal moments that are too large, or that the real one lacks, and can choose the wrong order."], "values": {"plasma_frequency_eV": 4.59, "rms_fermi_velocity_1e5_m_per_s": 4.95, "resistivity_times_mean_free_path_1e-16_ohm_m2": 12.7, "lowest_plasma_frequency_eV": 4.17, "highest_plasma_frequency_eV": 4.78, "resistivity_times_mean_free_path_along_best_axis_1e-16_ohm_m2": 12.0, "resistivity_times_mean_free_path_along_worst_axis_1e-16_ohm_m2": 14.4, "spin_polarisation_of_current_percent": 15}, "structure": {"cell": {"a": 2.941, "c": 8.515}, "sites": [["V", "2a", 0, 0, 0], ["Fe", "4e", 0, 0, 0.3334]], "relaxed_in": "r²SCAN", "starting_structure": "a calculated one from the Alexandria database"}, "ground_state": {"method": "r²SCAN", "program": "dft", "energy_above_hull_meV_per_atom": 0, "magnetic_order": "ferrimagnetic"}, "notes_on_the_results": {"notes": ["The plasma frequency is 4.78 eV in the ab plane and 4.17 along c, with a root mean square of 4.59.", "The resistivity times λ is 12.0 × 10⁻¹⁶ Ω m² in the ab plane and 14.4 along c, with a harmonic mean of 12.7.", "The mean plasma frequency is 3.48 eV for the majority spin and 2.99 eV for the minority spin, which add in squares. In these sums the two spins have 0.18 and 0.22 states per eV and atom, with root-mean-square velocities of 5.57 and 4.37 × 10⁵ m/s. With one relaxation time, the current's spin polarisation is 15%, in favour of the majority spin."]}, "run_times": {"this_property": ["r²SCAN single point with band energies, 2 runs (3 atoms, 6,561 k-points, spin-polarised): 24 s (bands at 180 k-points) and 24 s (bands at 320 k-points) on 4 vCPUs (AMD EPYC).", "r²SCAN single point with band energies (3 atoms, 6,561 k-points, bands at 525 k-points, spin-polarised): 11 s on 16 vCPUs (AMD EPYC).", "BoltzTraP2, band interpolation and Boltzmann transport, 2 runs (3 atoms, 7 bands): 12 s (180 irreducible k-points) and 13 s (525 irreducible k-points) on 4 vCPUs (AMD EPYC).", "Together these used 7.8 vCPU-minutes."]}}